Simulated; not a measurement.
{"formula": "YBr3", "space_group": "R-3", "property": "dielectric response", "method": {"name": "r²SCAN perturbation theory for the field, and r²SCAN+rVV10 finite displacements for the vibrations, at 0 K", "program": "dft", "known_error": "In our tests against measurements, in r²SCAN, electronic permittivities of main-group and closed-shell compounds were typically 4% too high (65 crystals), and static ones under 20 were 4% off (85, mostly measured at room temperature)."}, "notes": ["The indices and the reflectance, at normal incidence, hold well below the gap and above the vibrations, and the polarisability is by Clausius and Mossotti's relation. A single permittivity is a mean over directions, and the single index and the reflectance follow from the mean electronic permittivity. The principal indices are listed lowest first, and the birefringence is their spread.", "Tensors have x along a and y in the plane of a and b, and a Born tensor is that of the atom at its site's listed position, with a row for each direction of the field.", "The listed frequencies are harmonic, at Γ and transverse, with each degenerate set given once. Stability away from Γ wasn't calculated.", "The remaining notes are on the crystal's structure and ground state.", "The gap of a halide in r²SCAN+rVV10 is typically 25 to 35% too narrow, by our tests."], "values": {"static_permittivity": 5.91, "electronic_permittivity": 3.31, "ionic_permittivity": 2.59, "refractive_index": 1.82, "principal_refractive_indices": [1.76, 1.85, 1.85], "birefringence": 0.091, "reflectance_below_the_gap": 0.085, "electronic_polarisability_Å3_per_formula_unit": 14.2, "static_permittivity_tensor": [[6.88, 0, 0], [0, 6.88, 0], [0, 0, 3.95]], "electronic_permittivity_tensor": [[3.42, 0, 0], [0, 3.42, 0], [0, 0, 3.1]], "born_charges_e": [{"site": "Y", "mean": 3.35, "tensor": [[3.78, 0, 0], [0, 3.78, 0], [0, 0, 2.49]]}, {"site": "Br", "mean": -1.12, "tensor": [[-1.55, -0.5, 0.14], [-0.49, -0.97, -0.25], [0.15, -0.26, -0.83]]}], "infrared_active_frequencies_cm-1": [52, 75, 133, 161, 177, 222], "permittivity_that_each_adds": [0.05, 0.45, 0.32, 0.0, 1.53, 0.24], "other_optical_frequencies_cm-1": [46, 56, 65, 102, 129, 160, 165, 208], "highest_polar_longitudinal_frequency_cm-1": 246}, "structure": {"cell": {"a": 7.064, "c": 18.998}, "sites": [["Y", "6c", 0, 0, 0.1663], ["Br", "18f", 0.0009, 0.3501, 0.4163]], "relaxed_in": "r²SCAN+rVV10", "starting_structure": "a calculated one from the Materials Cloud three-dimensional crystals database, as copied in the data set Massive Atomic Diversity"}, "ground_state": {"method": "r²SCAN+rVV10", "program": "dft", "energy_above_hull_meV_per_atom": 0, "magnetic_order": "none"}, "notes_on_the_results": {"notes": ["Of the 2.59 that the ions add to the mean permittivity, 1.53 comes from the vibration at 177 cm⁻¹ (kinetic energy 58% Y and 42% Br), 0.45 from that at 75 cm⁻¹ (87% Br and 13% Y) and 0.32 from that at 133 cm⁻¹ (97% Br). The polar vibrations' mean frequency, weighted by what each adds and taken over inverse squares, is 129 cm⁻¹. That leaves out those under 75 cm⁻¹, which together add only 0.05.", "The lowest optical vibration's kinetic energy is 100% Br, and the highest one's 67% Y and 33% Br.", "The structure's symmetry forbids piezoelectricity."]}, "run_times": {"this_property": ["r²SCAN+rVV10 finite-difference Γ-point phonons with their ground state (8 atoms, 50 k-points): 19 s on 16 vCPUs (AMD EPYC).", "r²SCAN DFPT permittivity and Born charges with their ground state (8 atoms, 50 k-points, further k-points of its own for the field's response): 9 s on 16 vCPUs (AMD EPYC).", "Together these used 7.5 vCPU-minutes."]}}